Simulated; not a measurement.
{"formula": "Hf6Sn2P", "space_group": "P-62m", "property": "optical response and colour of a metal", "method": {"name": "r²SCAN", "program": "dft", "known_error": "In our tests on 21 metals, its reflectance near 633 nm missed the measured one by 4 percentage points in the median, but by 19 to 28 in copper, TiN and AuAl₂, and in an earlier test by 38 in VN."}, "notes": ["The spectrum is that of independent particles, without local fields or spin–orbit coupling. The free electrons' damping isn't calculated, but taken as 0.1 eV. The transitions between bands are smeared by 0.1 eV, and their lifetimes, which would smooth peaks and dips, are left out.", "A reflectance is a flat surface's at normal incidence, and the colour is that of its mirror reflection in daylight. They and ε are means over polarisations. The film is free-standing and has that mean ε, and the sunlight is AM1.5G. The sphere is far smaller than the wavelength, and a value for a range is a mean over photon energy. The dip is the lowest clear local minimum from 390 to 750 nm, and its place is only rough.", "The lowest plasmon is taken as the first energy at which ε₁ rises through zero with an ε₂ under 2, or under 5 if that zero is sharp. The strongest peak of energy loss can lie far higher. Over 8 eV ε₁ often grazes zero, so the plasmon can be many eV wide, and another zero could have counted. Its energy hasn't been tested against measurement."], "values": {"unscreened_plasma_energy_of_free_electrons_eV": 2.51, "least_unscreened_plasma_energy_over_polarisations_eV": 1.65, "polarisation_of_plasmon_and_onset": "along c", "lowest_plasmon_eV": 17.58, "interband_onset_eV": null, "reflectance_percent": {"450 nm": 46, "550 nm": 60, "633 nm": 53, "650 nm": 54}, "permittivity_at_633_nm": {"ε1": 4.0, "ε2": 23}, "dip_in_reflectance": {"wavelength_nm": 400, "reflectance_percent": 41}, "interband_ε2": {"0.5 eV": 46, "0.75 eV": 36, "1 eV": 35, "1.25 eV": 32, "1.5 eV": 30, "2 eV": 23, "3 eV": 11, "5 eV": 8.7}, "colour_CIELAB": {"L*": 80, "a*": -6, "b*": 10, "C*": 12}, "sunlight_absorbed_by_an_opaque_piece_percent": 44, "daylight_through_a_10_nm_film_percent": 20, "width_of_hyperbolic_range_eV": 0.0, "absorption_of_a_small_sphere_in_water_um2_per_um3": {"400 to 700 nm": 16, "700 to 1350 nm": 4.1}, "mean_interband_ε2_from_800_to_2500_nm": 35}, "structure": {"cell": {"a": 7.509, "c": 3.781}, "sites": [["Hf", "3f", 0.2421, 0, 0], ["Hf", "3g", 0.6124, 0, 0.5], ["Sn", "2c", "1/3", "2/3", 0], ["P", "1b", 0, 0, 0.5]], "relaxed_in": "r²SCAN", "starting_structure": "a guess, made by putting other elements into a known structure and scaling its cell"}, "ground_state": {"method": "r²SCAN", "program": "dft", "energy_above_hull_meV_per_atom": 0, "magnetic_order": "none"}, "notes_on_the_results": {"notes": ["The free electrons' plasma energy is 2.51 eV (1.6 across c and 3.7 along c). The plasmon is given for light polarised along c, where the crystal conducts best. That polarisation's ε₁ first rises through zero at 0.83 eV, but with an ε₂ of 17 that is too damped to count as a plasmon. The lowest zero that is sharp, or has little loss, is the plasmon at 17.58 eV.", "Up to 8 eV, the mean ε₂ of the transitions between bands has a local peak of 9.0 at 7.2 eV. For light polarised along c, the ε₂ of the transitions between bands is already over 1 at 0.3 eV, the lowest energy that is looked at, so no onset is given. A clear window, in which it stays under 1 just above the plasmon, is looked for only where the plasmon lies under 5 eV.", "The absorption of a small sphere of it in water has no strong, clear peak between 0.5 and 5 eV, but rises to 55 μm² per μm³ by 5 eV. The sphere's plasmon needs ε₁ near −3.5 and a small ε₂.", "From 2.14 eV to 2.83 eV, ε₁ is negative for one polarisation and positive for another, and that is the widest of several such stretches. But to count as hyperbolic it has to be larger in size than ε₂ in both, and no such range is 0.05 eV wide. Within that stretch it comes nearest at 2.64 eV, where ε is −3.0 + 12i across c and 3.1 + 14i along c."]}, "run_times": {"this_property": ["r²SCAN single point with independent-particle optics (9 atoms, 432 k-points, 180 bands, k·p interpolation between the k-points): 2.3 min on 4 vCPUs (AMD EPYC)."]}}